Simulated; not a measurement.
{"material": "amorphous SiO₂/largely crystalline HfO₂ with an oxide layer of 50% Al and 50% Tm", "family": "dipole layers between amorphous silica and largely crystalline hafnia", "design": {"dopant": "Tm", "codopant": "Al", "share": 50}, "added_cations_1e14_per_cm2": {"Al": 3.63, "Tm": 3.63}, "method": "Learned potentials made this structure. NEP89 quenched the two films, and PET-MAD relaxed them, and then, with every mass set to 25 u, melted the middle of the stack at 5000 K, held it at 3200 K for 4.5 ps, cooled it to 1400 K in 9 ps and then to 100 K, and relaxed it. r²SCAN in our DFT code at 500 eV (PAW, Γ point, dipole correction) then relaxed it for up to 12 steps, towards 0.12 eV/Å. Atoms tagged 0 stayed where the potentials put them, and those tagged 2 moved as one body. The undoped stacks' and crystalline oxides' values were calculated beforehand in our DFT code, with the same PAW files. A threshold shift is the vacuum step of a blank, which is the same stack with a layer of HfO₂, less this stack's. The learned potential is poor for open 4f shells, so it melted Lu in place of Tm, and only the DFT relaxation tells the two apart. There Tm is trivalent, with its 4f electrons held in the core, so their levels are left out of the gap.", "check_against_measurements": "This method missed its check: for six elements, differences between mean shifts were 0.32 V off, where 0.25 was allowed and predicting no change gives 0.44. That supports a large change's direction, and not its size. The other quantities are unchecked. Measured with Al alone, in other stacks: +40 mV for each 10¹⁴/cm² (Suarez-Segovia et al., IEEE Electron Device Letters), and +0.12 V for 0.56 nm of its oxide (Zheng et al., IEEE Transactions on Electron Devices, 2022). No measured shift was compared for Tm.", "limits": "There is no silicon channel, gate metal or fixed charge, and the layer was put at the interface by hand. The potentials have no explicit long-range electrostatics. PET-MAD's energies favour large dipoles more than r²SCAN's do, so it probably exaggerates differences between layers. The slab's free faces can set its gap. The melt's height is fixed by an assumed volume for each oxide, which the added thickness mostly repeats.", "note": "This is one small glass. Its step scatters from glass to glass by 0.6 to 1.2 V, depending on the layer, so only the mean of many is a prediction. A state's shares are as our DFT code divides it among the atoms, and another division would give other shares.", "caution": "Some of these results are doubtful; see the notes after them.", "zero_of_the_shifts": "The blank only adds HfO₂ to HfO₂, which should shift nothing, yet its vacuum step lies 0.26 ± 0.05 V from that of the stack with no layer, for an unknown cause. So the zero of these shifts is unsure by about that much, and those from the blank were mostly more negative than the measured ones. This layer's mean shift is negative from the blank and positive from the stack with no layer, so the calculation doesn't show which way it moves a threshold.", "threshold_shift_of_all_cells_V": {"mean": -0.088, "standard_error": 0.086, "cells": 127, "mean_from_the_stack_with_no_layer": 0.173}, "r2SCAN": {"vacuum_step_hafnia_less_silica_eV": -0.385, "slab_gap_eV": 4.267, "highest_filled_state_shares": {"Si": 0.0, "O": 0.95, "Hf": 0.05, "Al": 0.0, "Tm": 0.0}, "lowest_empty_state_shares": {"Si": 0.24, "O": 0.63, "Hf": 0.08, "Al": 0.02, "Tm": 0.04}, "threshold_shift_V": -0.236, "largest_force_left_eV_per_angstrom": 0.09, "dopants": {"Al": {"effective_coordination_number": 4.11, "oxygen_bond_angstrom": 1.784, "share_of_its_oxygens_on_Si": 0.36, "share_of_its_oxygens_on_Hf": 0.36}, "Tm": {"effective_coordination_number": 4.66, "oxygen_bond_angstrom": 2.19, "share_of_its_oxygens_on_Si": 0.42, "share_of_its_oxygens_on_Hf": 0.47}}, "Si_O_Si_bridges": 43, "oxygens_on_one_Si": 10, "O_O_bonds": 0}, "structure_from_the_learned_potentials": {"cell_angstrom": [10.5, 10.5, 29.0], "elements": "Si O O Si Si O O O O Si O O O Si O Si O Si O O O O Si O Si Si Si Si O O Si O O O Si Si Si Si O O O O Si O O O Si O O O O O O O O Si O O O O O O O O O Si O Si O Si O Si O O O Hf O O Hf O Hf Hf Hf O O Hf Hf O Hf O O O Hf O Hf O O O O O Hf Hf O O Hf O Hf O O O O O O Hf Hf O O Hf O O O O O Hf O Hf O O O Hf O Hf O O O Hf Hf O O Hf O O O O O O O O O Al Al Tm O O O O Tm O Tm Al O Tm O Al", "tags": "01111010111010101101110001110011001101001000010100111111110111100010000121221121212121122221121111212221221111211112212212112222221221121211212111111111111111111111", "positions_angstrom": [[6.169, 8.598, 8.562], [8.942, 1.872, 12.512], [9.843, 3.216, 9.694], [9.116, 0.562, 11.609], [8.007, 3.202, 12.692], [3.147, 6.063, 6.803], [2.789, 5.473, 11.35], [7.966, 6.501, 6.06], [5.374, 8.068, 9.903], [8.33, 8.405, 12.248], [6.538, 2.81, 12.265], [3.481, 0.656, 8.223], [6.717, 7.724, 12.11], [1.668, 5.991, 7.493], [9.146, 7.986, 10.894], [1.436, 3.488, 6.194], [2.018, 9.468, 13.363], [1.286, 0.34, 12.968], [7.749, 8.847, 8.754], [9.477, 2.7, 15.986], [5.107, 1.004, 10.255], [1.637, 7.691, 11.506], [9.06, 3.06, 6.54], [9.16, 4.525, 7.184], [2.323, 1.757, 8.41], [10.217, 4.102, 10.985], [4.181, 4.926, 11.983], [1.664, 6.374, 10.573], [2.502, 4.258, 5.181], [5.231, 5.897, 5.403], [8.462, 7.566, 9.493], [8.889, 4.319, 11.881], [0.892, 1.212, 8.932], [1.892, 6.64, 8.973], [6.089, 6.896, 10.761], [1.652, 5.682, 15.128], [6.396, 6.218, 6.547], [2.38, 7.944, 12.953], [6.425, 4.864, 7.484], [9.197, 1.808, 7.573], [9.08, 8.156, 13.606], [5.918, 7.503, 7.403], [6.14, 3.351, 6.907], [2.119, 2.193, 6.858], [5.834, 2.175, 7.977], [2.697, 2.714, 9.707], [3.899, 4.96, 5.83], [3.974, 7.793, 12.747], [10.445, 3.09, 5.599], [4.702, 3.563, 6.158], [1.85, 7.006, 14.167], [2.452, 1.259, 12.177], [0.269, 5.565, 10.631], [0.969, 3.308, 11.704], [5.284, 5.549, 10.995], [2.39, 2.675, 11.304], [3.786, 3.31, 11.95], [8.981, 0.78, 10.017], [7.493, 2.953, 6.025], [4.868, 5.165, 13.424], [7.375, 6.445, 9.946], [0.116, 0.019, 11.893], [7.348, 0.332, 18.347], [9.209, 6.753, 8.391], [0.376, 6.528, 6.573], [5.028, 0.92, 8.641], [7.983, 9.99, 12.047], [9.854, 1.72, 9.056], [5.696, 10.062, 8.141], [9.309, 6.097, 6.943], [1.32, 4.409, 7.554], [4.627, 4.575, 14.937], [7.3, 10.214, 22.001], [2.578, 0.156, 16.136], [2.047, 2.479, 23.767], [5.551, 3.85, 22.292], [8.746, 8.598, 16.761], [1.861, 2.688, 16.289], [3.802, 6.434, 23.394], [9.571, 6.283, 19.227], [2.05, 3.849, 22.294], [3.663, 1.8, 16.365], [9.05, 9.1, 22.294], [3.593, 8.8, 18.081], [5.553, 5.288, 23.818], [7.39, 1.992, 19.665], [0.318, 7.643, 19.762], [7.299, 7.688, 21.81], [0.302, 6.435, 23.394], [0.298, 7.687, 21.81], [9.05, 7.73, 23.767], [5.332, 8.786, 20.059], [2.043, 10.094, 17.96], [5.552, 0.038, 23.817], [2.163, 4.87, 18.244], [5.529, 0.801, 16.256], [9.233, 8.983, 20.09], [8.73, 5.392, 16.373], [2.047, 7.728, 23.769], [10.468, 0.355, 16.912], [2.05, 9.099, 22.296], [7.302, 6.435, 23.394], [3.795, 7.687, 21.811], [2.191, 3.6, 20.118], [0.301, 1.186, 23.392], [0.3, 10.213, 22.004], [0.324, 2.487, 19.732], [2.089, 8.878, 20.214], [4.885, 2.958, 15.022], [1.526, 5.981, 16.717], [0.297, 2.437, 21.808], [7.809, 0.242, 15.148], [0.298, 3.929, 18.31], [8.842, 4.806, 18.33], [5.436, 10.006, 18.46], [9.05, 0.038, 23.818], [3.794, 2.437, 21.808], [5.566, 4.671, 18.23], [0.302, 4.964, 22.005], [2.051, 0.037, 23.818], [1.737, 1.143, 19.318], [5.548, 2.48, 23.763], [9.334, 1.18, 19.461], [3.648, 7.621, 19.688], [2.053, 5.287, 23.819], [3.801, 1.186, 23.392], [9.048, 2.48, 23.763], [3.801, 4.963, 22.004], [5.548, 7.73, 23.766], [9.051, 3.851, 22.292], [6.109, 8.866, 17.003], [7.301, 1.186, 23.39], [3.8, 10.213, 22.004], [5.566, 1.118, 19.962], [7.051, 5.926, 18.344], [5.55, 9.101, 22.293], [3.829, 2.234, 19.721], [7.296, 2.439, 21.807], [5.464, 3.672, 20.046], [9.179, 9.89, 18.308], [9.052, 5.288, 23.818], [8.878, 3.587, 20.103], [7.302, 4.966, 22.002], [6.353, 8.131, 14.714], [3.826, 3.385, 17.913], [5.39, 10.214, 13.609], [4.093, 5.931, 18.595], [5.565, 5.223, 16.106], [3.862, 0.846, 18.214], [9.412, 4.292, 15.208], [6.228, 9.855, 15.415], [5.096, 1.361, 12.244], [7.175, 3.158, 17.93], [1.885, 6.324, 19.583], [0.53, 8.774, 18.135], [3.051, 4.845, 15.086], [9.546, 9.607, 15.123], [0.4, 4.857, 14.544], [7.196, 7.089, 16.434], [0.467, 1.747, 15.901], [0.531, 0.879, 14.297], [7.26, 2.174, 15.867], [7.99, 3.714, 14.238], [5.449, 8.483, 13.303]]}, "structure_after_r2SCAN": {"cell_angstrom": [10.5, 10.5, 29.0], "elements": "Si O O Si Si O O O O Si O O O Si O Si O Si O O O O Si O Si Si Si Si O O Si O O O Si Si Si Si O O O O Si O O O Si O O O O O O O O Si O O O O O O O O O Si O Si O Si O Si O O O Hf O O Hf O Hf Hf Hf O O Hf Hf O Hf O O O Hf O Hf O O O O O Hf Hf O O Hf O Hf O O O O O O Hf Hf O O Hf O O O O O Hf O Hf O O O Hf O Hf O O O Hf Hf O O Hf O O O O O O O O O Al Al Tm O O O O Tm O Tm Al O Tm O Al", "tags": "01111010111010101101110001110011001101001000010100111111110111100010000121221121212121122221121111212221221111211112212212112222221221121211212111111111111111111111", "positions_angstrom": [[6.169, 8.598, 8.562], [8.869, 1.879, 12.467], [9.837, 3.222, 9.668], [9.075, 0.562, 11.584], [7.954, 3.23, 12.625], [3.147, 6.063, 6.803], [2.736, 5.509, 11.365], [7.966, 6.501, 6.06], [5.353, 8.084, 9.886], [8.293, 8.379, 12.234], [6.498, 2.884, 12.13], [3.481, 0.656, 8.223], [6.678, 7.712, 12.073], [1.668, 5.991, 7.493], [9.125, 7.961, 10.894], [1.436, 3.488, 6.194], [1.97, 9.501, 13.328], [1.251, 0.376, 12.93], [7.749, 8.847, 8.754], [9.398, 2.75, 15.926], [5.078, 1.016, 10.25], [1.591, 7.75, 11.439], [9.06, 3.06, 6.54], [9.16, 4.525, 7.184], [2.323, 1.757, 8.41], [10.191, 4.123, 10.955], [4.153, 4.961, 11.932], [1.628, 6.4, 10.563], [2.502, 4.258, 5.181], [5.231, 5.897, 5.403], [8.45, 7.557, 9.489], [8.858, 4.34, 11.834], [0.892, 1.212, 8.932], [1.892, 6.64, 8.973], [6.055, 6.891, 10.723], [1.6, 5.668, 14.978], [6.396, 6.218, 6.547], [2.329, 7.983, 12.89], [6.425, 4.864, 7.484], [9.197, 1.808, 7.573], [9.027, 8.126, 13.596], [5.918, 7.503, 7.403], [6.14, 3.351, 6.907], [2.119, 2.193, 6.858], [5.834, 2.175, 7.977], [2.678, 2.745, 9.684], [3.899, 4.96, 5.83], [3.923, 7.826, 12.681], [10.445, 3.09, 5.599], [4.702, 3.563, 6.158], [1.774, 7.021, 14.059], [2.421, 1.29, 12.144], [0.238, 5.585, 10.597], [0.935, 3.33, 11.684], [5.212, 5.56, 10.885], [2.356, 2.712, 11.28], [3.746, 3.352, 11.917], [8.959, 0.776, 9.991], [7.493, 2.953, 6.025], [4.919, 5.207, 13.332], [7.343, 6.443, 9.908], [0.084, 0.04, 11.858], [7.262, 0.448, 18.218], [9.209, 6.753, 8.391], [0.376, 6.528, 6.573], [5.028, 0.92, 8.641], [7.964, 9.969, 12.027], [9.854, 1.72, 9.056], [5.696, 10.062, 8.141], [9.309, 6.097, 6.943], [1.32, 4.409, 7.554], [4.569, 4.576, 14.806], [7.208, 10.319, 21.9], [2.509, 0.212, 16.056], [1.954, 2.583, 23.665], [5.458, 3.955, 22.19], [8.671, 8.661, 16.69], [1.788, 2.752, 16.207], [3.71, 6.538, 23.293], [9.485, 6.37, 19.133], [1.958, 3.953, 22.192], [3.574, 1.856, 16.282], [8.957, 9.205, 22.192], [3.514, 8.872, 17.98], [5.46, 5.393, 23.716], [7.299, 2.082, 19.577], [0.221, 7.74, 19.669], [7.206, 7.793, 21.708], [0.21, 6.54, 23.293], [0.205, 7.792, 21.708], [8.957, 7.834, 23.666], [5.236, 8.893, 19.961], [1.953, 10.16, 17.894], [5.459, 0.143, 23.715], [2.095, 4.95, 18.176], [5.442, 0.833, 16.191], [9.138, 9.081, 19.988], [8.676, 5.451, 16.277], [1.955, 7.833, 23.668], [10.383, 0.43, 16.828], [1.957, 9.204, 22.194], [7.209, 6.54, 23.292], [3.702, 7.792, 21.709], [2.106, 3.694, 20.02], [0.208, 1.29, 23.29], [0.208, 10.318, 21.902], [0.235, 2.58, 19.636], [1.999, 8.99, 20.1], [4.82, 2.953, 14.87], [1.553, 5.981, 16.564], [0.204, 2.541, 21.706], [7.744, 0.276, 15.082], [0.222, 4.02, 18.21], [8.77, 4.886, 18.245], [5.343, 10.092, 18.351], [8.958, 0.143, 23.716], [3.701, 2.541, 21.706], [5.481, 4.75, 18.133], [0.209, 5.069, 21.903], [1.958, 0.142, 23.716], [1.63, 1.238, 19.218], [5.455, 2.585, 23.661], [9.243, 1.276, 19.369], [3.563, 7.717, 19.594], [1.96, 5.392, 23.717], [3.708, 1.291, 23.291], [8.955, 2.585, 23.662], [3.708, 5.068, 21.902], [5.455, 7.834, 23.664], [8.958, 3.955, 22.19], [6.039, 8.916, 16.932], [7.208, 1.291, 23.289], [3.707, 10.317, 21.902], [5.484, 1.202, 19.86], [6.97, 5.992, 18.241], [5.457, 9.205, 22.191], [3.756, 2.324, 19.632], [7.203, 2.544, 21.705], [5.383, 3.752, 19.952], [9.08, 9.991, 18.224], [8.959, 5.393, 23.716], [8.79, 3.682, 20.001], [7.209, 5.07, 21.9], [6.304, 8.168, 14.639], [3.755, 3.459, 17.812], [5.328, 10.237, 13.564], [4.023, 6.0, 18.559], [5.442, 5.228, 16.017], [3.757, 0.925, 18.138], [9.335, 4.329, 15.126], [6.163, 9.892, 15.346], [5.044, 1.43, 12.248], [7.086, 3.239, 17.844], [1.788, 6.438, 19.452], [0.435, 8.849, 18.034], [2.975, 4.809, 14.81], [9.502, 9.645, 15.063], [0.316, 4.868, 14.432], [7.151, 7.151, 16.352], [0.394, 1.818, 15.83], [0.492, 0.951, 14.231], [7.183, 2.206, 15.828], [7.911, 3.731, 14.17], [5.393, 8.511, 13.241]]}, "notes_on_the_results": {"known_limit": "Where our DFT code holds a lanthanide's 4f shell in the core, it uses pslibrary's PAW files with an added f projector. That projector was set by agreement with VASP, so a repeat in VASP isn't wholly independent. "}, "run_times": ["melt and quench of 2 cells with the learned potential PET-MAD, 64 runs (164 atoms): 3,037 to 5,929 s each on 4 vCPUs (AMD EPYC, Intel Xeon).", "r²SCAN relaxation in our DFT code, 127 runs (164 atoms): 94 to 840 s each on 16 vCPUs (AMD EPYC, Intel Xeon).", "HSE06 single point in our DFT code, 4 runs (164 atoms): 530 to 1,198 s each on 16 vCPUs (AMD EPYC, Intel Xeon)."]}